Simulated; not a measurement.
{"defect": "Al in place of Zr", "place": "5.4 Å from the electrode's outer plane at interface 1, in the orthorhombic Hf₀.₅Zr₀.₅O₂", "stack": "orthorhombic Hf₀.₅Zr₀.₅O₂ between TiN(111) electrodes with 5.6 more O per nm²", "series": ["Al in place of the oxide's cation, in a stack of orthorhombic Hf₀.₅Zr₀.₅O₂ between TiN(111) electrodes with 5.6 more O per nm², by its depth"], "model": "The clean cell has 374 atoms and an area of 160 Å², with sides of 15.2 and 10.5 Å. It repeats the electrode and the oxide with no vacuum, so it's a shorted capacitor with two interfaces, whose outer planes of metal are 18.1 Å apart. The electrode is 7 atomic planes of rock-salt TiN(111), ending in Ti. It's strained by +1.6% and +1.3% in the plane, to fit the oxide, which has r²SCAN's lattice. The oxide has 9 O atoms beyond its formula for each interface. Its interior is polarised across the layers, from interface 2 towards interface 1, and its planes of Hf and Zr alternate. From interface 1 to 2, its planes of 12 cations have 20, 24, 25, 24, 24, 24 and 21 O atoms before, between and after them. The oxide's first layer at interface 1 is polarised the other way, which makes a head-to-head wall about 5 Å in, with an extra O atom. The learned potential PET-MAD annealed its faces from 2200 K, with springs that kept the electrode whole and the layers from mixing. r²SCAN took the lowest of 3 such stacks, tried 14 local disturbances on it (none of the last round lowered it by over 0.06 eV), and relaxed its atoms and period. It is one model, and a real interface has many structures. The Zr atoms at the head-to-head wall can trap electrons, which then count in the charge state of a defect beside them.", "method": "Plane-wave PAW DFT, with waves that fade out about a cutoff of 510 eV and end at 561, a shifted 2×2×1 k-mesh and 0.2 eV of Gaussian smearing, extrapolated to none. The meta-GGA r²SCAN and the screened hybrid HSE06 each relaxed all the atoms, and the meta-GGA LAK is a single point on r²SCAN's structures. Each functional's last run had a search for lower electronic states, and a free spin unless a note says otherwise. A hybrid gives the oxide the widest gap of these, and is the least suited to the metal. The learned potential PET-MAD relaxed 14 starts at this site. r²SCAN relaxed 3 of the resulting forms, and then the lowest with its ions moved as for a higher and a lower charge. HSE06 began from r²SCAN's lowest, from any near rival of another charge, and with those moves if a level lay near the Fermi level. Before r²SCAN's lowest form was chosen, another learned potential relaxed 64 distortions of the best so far, which gave no new form to try. The lattice is the clean stack's. Every formation energy includes r²SCAN's step to a 4×4×1 mesh, which is −0.01 eV. The oxide's band edges are its bulk's in the same functional, lined up by the potential at its inner atoms. The cell is neutral, so any charge on the defect comes from the electrodes, whose Fermi level sets it. Every value is for this cell's 6.3 × 10¹³ defects per cm², with no correction to a lone defect. Inside the oxide that density favours smaller charges, lowers a positive defect's levels and raises a negative one's. No value has vibrations or temperature.", "known_errors": "Against 10 measured barriers for electrons, in stacks with stoichiometric interfaces, HSE06 was 1.34 eV off on average (42% of their size), mostly too low. That failed our check, as it did no better between like cases than predicting no change. Against 8 measured barriers for electrons, in stacks with oxidised interfaces, HSE06 was 0.80 eV off on average (25% of their size), mostly too low. That failed our check, as it did no better between like cases than predicting no change. A defect's shift of the barrier had the measured sign in 9 of 9 cases in HSE06, as a median over sites, though 7 of those medians were under 0.1 eV. No formation energy or size of a shift was checked. Where this model's barriers differ from a real gate's, a defect inside the oxide can take another charge there, and its energy differs by about its charge times that. In r²SCAN, doubling the cell's area (at one k-point) lowered the formation energies of charged defects inside the oxide by 0.07 to 0.21 eV in HfO₂ (four cases, averaging 3.5% of their mean size) and by 0.4 to 0.5 eV in SiO₂ (three, 23%). It moved two in amorphous Al₂O₃ by −0.1 and +0.7 eV, the second of which had rebuilt the small cell's glass, and two at an interface by up to 0.06 eV. A harder search, from other random starts, agreed within 0.02 eV in 22 of 23 sampled cases, and lowered one O vacancy in a glass by 1.4 eV (23%). Both used only PET-MAD. Further starts from another learned potential lowered 5 of 50 cases by over 0.1 eV, by a median of 0.4 eV (19%) and up to 4.8, and the method says whether this case had those. No search annealed, so a lower form can still be missed, above all in a glass.", "notes": ["In LAK and r²SCAN the oxide's inner atoms hold a little charge at the Fermi level, in the tails of the electrode's states or in states of their own.", "The clean oxide has filled states of its own in its gap, 1.1 eV under the Fermi level in r²SCAN.", "With a free spin HSE06 makes a false magnet of this electrode (0.19 μB on its average atom), so its values here have no spin."], "conventions": "A formation energy exchanges atoms with fcc Al and hcp Zr. A solid element has its r²SCAN structure and no spin, and a hybrid's energy for a metal is a doubtful zero. Edges and peaks count from the Fermi level, and the near atoms' places from the defect, with z rising through the oxide from interface 1 to 2. The barrier runs from the Fermi level to the oxide's conduction edge, and HSE06's is for its own relaxed stack. The bands' shift fades towards a far electrode because the two are shorted. A peak is one in the density of Kohn–Sham states on the oxide's atoms near the defect, between −5 and +2.8 eV, and isn't a charge transition level. An orbital of both spins that lay wholly on those atoms would count as two states. The defect's charge state counts from the clean site, and is inferred from the count of electrons, the spin and the electrode's gain of Bader electrons, where those agree. Other charge states are given if they were found within 0.7 eV in r²SCAN, or 0.35 in HSE06. The electrode's gain is a tenth to four fifths of the charge, since the oxide's polarisation offsets part of it, and its outer layer can take part.", "the_site_in_the_clean_stack_in_r²SCAN": [{"atom": "Zr189", "bonds_angstrom": ["O 2.10", "O 2.12", "O 2.13", "O 2.18", "O 2.20", "O 2.25", "O 2.31"], "bader_charge": 2.52}], "formation_energy_eV": {"HSE06": 1.27, "LAK": 1.13, "r²SCAN": 1.31}, "inferred_charge_state": {"HSE06": "−1", "LAK": "−1", "r²SCAN": "−1"}, "electron_barrier_of_the_clean_interface_eV": {"HSE06": 0.44, "LAK": 0.12, "r²SCAN": 0.15}, "agreement_of_the_functionals": {"formation_energy": "the same sign in all, with a spread of 0.18 eV, or 15% of its mean size"}, "relaxed_structure": {"HSE06": {"bonds_angstrom": {"Al375": {"O213": 1.84, "O208": 1.89, "O205": 1.91, "O171": 1.93, "O178": 1.97}}, "largest_move_of_a_host_atom_angstrom": {"within 5 Å": 0.33, "beyond": 0.13}, "near_atoms_angstrom": {"Al375": [0.0, 0.0, 0.0], "O213": [-1.09, 0.27, 1.46], "O208": [1.22, 1.03, 1.01], "O205": [0.73, -1.57, 0.8], "O171": [0.99, 0.87, -1.41], "O178": [-1.39, 0.75, -1.17], "O170": [1.08, -1.83, -1.93], "O179": [-1.57, -1.93, -1.48], "Hf227": [-0.14, 2.02, 2.3], "Hf229": [2.15, -0.59, 2.14], "Hf155": [-0.34, 2.03, -2.6], "O216": [-1.82, -2.41, 1.37], "Zr194": [2.24, 2.48, -0.34], "Hf157": [2.37, -0.35, -2.43], "Zr196": [2.21, -2.71, -0.42], "Hf225": [-2.75, -0.64, 2.21], "O214": [-1.8, 2.86, 1.42]}}, "r²SCAN": {"bonds_angstrom": {"Al375": {"O213": 1.84, "O208": 1.9, "O205": 1.91, "O171": 1.93, "O178": 1.96}}, "largest_move_of_a_host_atom_angstrom": {"within 5 Å": 0.33, "beyond": 0.13}}}, "other_minima_without_the_electronic_search": {"r²SCAN": [{"eV_higher": 0.04, "bonded_to": "five O"}, {"eV_higher": 0.53, "bonded_to": "four O"}]}, "electrons": {"HSE06": {"oxide_edges_nearest_the_defect_in_the_clean_stack_eV": {"valence": -5.0, "conduction": 0.57}, "those_edges_as_the_layer_of_defects_shifts_them_eV": {"valence": -4.9, "conduction": 0.67}, "peaks_that_it_adds_in_that_gap": "none found", "bader_electrons_gained_by_the_electrode": -0.42, "bader_charges": {"Al375": 2.58, "O213": -1.49, "O208": -1.48, "O205": -1.52, "O171": -1.48, "O178": -1.49}, "their_changes_from_the_clean_stack": {"O213": -0.11, "O208": -0.09, "O205": -0.1, "O171": -0.09, "O178": -0.08}, "shift_of_the_oxide's_bands_eV_by_distance_from_that_interface": {"4 Å": 0.1, "7 Å": 0.08, "10 Å": 0.06, "12 Å": 0.05, "15 Å": 0.03}}, "LAK": {"oxide_edges_nearest_the_defect_in_the_clean_stack_eV": {"valence": -4.31, "conduction": 0.27}, "those_edges_as_the_layer_of_defects_shifts_them_eV": {"valence": -4.22, "conduction": 0.36}, "peaks_that_it_adds_in_that_gap": "none found", "bader_electrons_gained_by_the_electrode": -0.36, "bader_charges": {"Al375": 2.59, "O213": -1.5, "O208": -1.48, "O205": -1.51, "O171": -1.48, "O178": -1.5}, "their_changes_from_the_clean_stack": {"O213": -0.11, "O208": -0.09, "O205": -0.1, "O171": -0.09, "O178": -0.09}, "spin_on_the_near_atoms_muB": 0.0, "shift_of_the_oxide's_bands_eV_by_distance_from_that_interface": {"4 Å": 0.09, "7 Å": 0.07, "10 Å": 0.06, "12 Å": 0.05, "15 Å": 0.03}}, "r²SCAN": {"oxide_edges_nearest_the_defect_in_the_clean_stack_eV": {"valence": -4.16, "conduction": 0.29}, "those_edges_as_the_layer_of_defects_shifts_them_eV": {"valence": -4.07, "conduction": 0.38}, "peaks_that_it_adds_in_that_gap": "none found", "bader_electrons_gained_by_the_electrode": -0.34, "bader_charges": {"Al375": 2.59, "O213": -1.48, "O208": -1.46, "O205": -1.5, "O171": -1.46, "O178": -1.48}, "their_changes_from_the_clean_stack": {"O213": -0.12, "O208": -0.09, "O205": -0.11, "O171": -0.1, "O178": -0.09}, "spin_on_the_near_atoms_muB": 0.0, "shift_of_the_oxide's_bands_eV_by_distance_from_that_interface": {"4 Å": 0.09, "7 Å": 0.07, "10 Å": 0.06, "12 Å": 0.05, "15 Å": 0.03}}}, "run_times": ["search of the defect's forms with the learned potential PET-MAD (374 atoms): 286 s on 16 vCPUs (AMD EPYC).", "relaxation with r²SCAN, 7 runs (374 atoms): 123 to 5,554 s each on 32 vCPUs (AMD EPYC, AMD EPYC 9755, Intel Xeon).", "single point with r²SCAN, 4 runs (374 atoms): 703 to 3,204 s each on 32 vCPUs (AMD EPYC, AMD EPYC 9755).", "relaxations with a learned potential, and not DFT (374 atoms): 13 s on one shared H100.", "single point with HSE06, 3 runs (374 atoms): 132 to 2,319 s each on one H200.", "relaxation with HSE06, 2 runs (374 atoms): 49 to 85 s each on one H100.", "single point with HSE06 (374 atoms): 155 s on one H100.", "single point with LAK, 2 runs (374 atoms): 1,137 to 3,284 s each on 32 vCPUs (AMD EPYC, AMD EPYC 9755)."]}